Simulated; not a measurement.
{"material": "amorphous Ge₁₁Se₈₁Te₈", "nominal_atomic_percent": {"Ge": 11.0, "Se": 81.0, "Te": 8.0}, "how_its_cells_were_made": "A learned potential (a NEP) cooled 6 melts of about 100 atoms (starting temperature 1200 K) at 0.7 K/ps, under 0.3 GPa, and another, PET-MAD, annealed them. VASP, in r²SCAN+rVV10 without spin, then relaxed each glass's atoms and volume at 0 K. The melts were cooled under a load, which was chosen to bring six trial glasses near their measured densities. So fast a quench leaves more disorder than a real glass has, and the composition may really crystallise or unmix.", "cell": "Number 4 of 6. One cell's values scatter about the glass's.", "atoms_in_the_cell": {"Ge": 11, "Se": 81, "Te": 8}, "structure": {"method": "A learned potential's quench, last relaxed in r²SCAN+rVV10 by our DFT code.", "cubic_cell_side_angstrom": 14.548, "positions_angstrom": {"Ge": [[9.43, 10.52, 8.11], [2.72, 4.98, 4.83], [6.86, 2.55, 8.18], [14.43, 1.37, 10.79], [4.61, 5.2, 7.43], [9.88, 0.54, 7.76], [3.12, 9.8, 2.95], [11.82, 8.45, 6.62], [3.3, 12.31, 0.55], [6.01, 14.3, 14.19], [1.58, 14.46, 8.26]], "Se": [[14.2, 13.3, 7.42], [3.38, 4.64, 2.56], [5.67, 12.24, 0.8], [1.74, 7.25, 13.78], [8.97, 2.22, 9.17], [8.14, 14.0, 6.53], [4.49, 3.79, 12.91], [12.16, 1.98, 10.64], [7.07, 1.65, 2.86], [2.53, 11.24, 13.11], [3.95, 5.83, 9.64], [3.55, 3.34, 6.39], [5.8, 1.76, 0.92], [5.75, 11.04, 11.15], [7.82, 14.02, 12.66], [0.88, 5.95, 11.96], [5.24, 12.33, 4.75], [5.45, 6.75, 2.69], [11.1, 3.09, 5.32], [2.1, 11.89, 2.55], [5.34, 7.75, 9.67], [13.84, 8.62, 10.5], [7.55, 7.29, 10.41], [9.31, 12.04, 9.97], [2.18, 13.36, 10.27], [6.96, 4.85, 7.62], [10.66, 0.27, 0.19], [3.81, 6.84, 5.87], [1.03, 2.19, 12.72], [11.0, 6.54, 11.76], [14.17, 5.68, 6.75], [6.96, 5.41, 4.02], [0.19, 13.43, 5.14], [10.63, 9.79, 5.06], [10.69, 9.7, 1.44], [5.25, 10.13, 4.15], [10.15, 6.06, 0.93], [14.3, 9.96, 4.74], [11.99, 6.17, 5.96], [12.4, 10.5, 10.59], [7.34, 7.85, 6.8], [6.27, 2.93, 11.63], [2.49, 10.8, 6.85], [12.34, 5.36, 1.58], [10.78, 5.26, 9.81], [6.55, 6.01, 0.66], [2.52, 14.47, 14.47], [7.76, 10.5, 12.34], [6.8, 1.35, 6.11], [12.87, 12.46, 1.65], [2.59, 9.0, 8.38], [5.14, 2.0, 9.75], [8.6, 10.54, 2.01], [14.31, 8.34, 14.46], [12.78, 1.03, 13.78], [10.78, 11.69, 6.52], [11.82, 1.25, 6.57], [7.34, 10.17, 6.98], [2.18, 1.27, 3.54], [7.49, 8.18, 12.58], [9.13, 1.31, 13.29], [14.43, 13.51, 10.79], [4.16, 0.12, 12.77], [12.63, 3.96, 9.33], [0.34, 4.66, 4.71], [8.85, 3.14, 2.25], [1.58, 3.05, 2.13], [1.5, 9.41, 10.43], [4.16, 9.78, 12.34], [11.35, 12.82, 3.45], [0.34, 1.29, 5.04], [1.42, 8.45, 3.97], [3.83, 8.67, 1.1], [10.48, 8.45, 8.59], [10.85, 9.7, 13.65], [13.91, 9.5, 7.02], [3.54, 0.11, 6.92], [5.09, 6.03, 13.35], [13.59, 7.31, 1.9], [1.03, 2.15, 8.85], [11.0, 13.47, 9.13]], "Te": [[13.97, 0.18, 1.33], [12.55, 11.54, 12.89], [14.14, 4.2, 13.25], [9.02, 13.05, 2.55], [10.98, 2.03, 2.93], [9.76, 4.87, 13.33], [8.62, 7.23, 4.61], [4.51, 12.3, 7.3]]}}, "density": {"method": "The volume that VASP's r²SCAN+rVV10 gave after the learned potential's quench.", "known_error": "It was about 4% under the measured density in 32 chalcogenide glasses and films.", "g_per_cm3": 4.43}, "thermal_conductivity": {"method": "Calculated by the harmonic theory of Allen and Feldman, in r²SCAN+rVV10 without spin, by our plane-wave PAW DFT code. That relaxed the cell's atoms again at its volume, to 0.003 eV/Å, and found its force constants by perturbation theory, at 300 eV and Γ. They were interpolated to 4×4×4 wavevectors, with the long-ranged forces of the Born charges. A mode's diffusivity sums its couplings to the others by the heat flux, and we gave that sum's delta function a Gaussian's standard deviation of 0.34 meV, which is four spacings of the lower half of the modes. The modes have Bose–Einstein statistics, and the structure is frozen at every temperature. Anharmonicity, the long free paths of sound waves, any electrons' heat and a film's interfaces are left out.", "known_error": "It usually reads low, and it failed its check on changes. For about 35 chalcogenide glasses and films at room temperature, it gave a median of about 0.75 of the measured value, and 0.6 to 1.15 for eight in ten. Most bulk selenides read about 0.7, as did Ge₂Sb₂Te₅, the best-measured film, while one laboratory's films and two Te-rich glasses mostly read high. It followed the changes among bulk Ge–Ga–Se glasses, but among like tellurides it did worse than assuming none. Other temperatures are unchecked, and many such glasses soften or crystallise below 600 K.", "at_300_k_w_per_m_k": 0.127, "along_x_y_and_z_at_300_k_w_per_m_k": [0.127, 0.133, 0.122], "by_temperature_w_per_m_k": {"100 K": 0.118, "150 K": 0.123, "200 K": 0.125, "250 K": 0.126, "300 K": 0.127, "400 K": 0.128, "500 K": 0.128, "600 K": 0.128}}, "dielectric_response": {"method": "Perturbation theory in r²SCAN+rVV10 by our DFT code, on one shifted k-point, with the ions' part from the harmonic modes at Γ. One soft mode can dominate that part in a cell.", "known_error": "These weren't checked against measurements, and defect levels in a quenched cell's gap can inflate them. In 99 chalcogenide cells the electronic constant was a median 6% above that of a method in VASP, and the static one 9%.", "electronic_dielectric_constant": 7.97, "static_dielectric_constant": 10.8, "mean_born_charges_e": {"Ge": 2.49, "Se": -0.39, "Te": 0.53}}, "run_times": ["r²SCAN+rVV10 relaxation, perturbation theory with a field and Allen–Feldman sums in our DFT code (100 atoms): 1,354 s on 16 vCPUs (AMD EPYC)."]}